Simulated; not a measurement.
{"material": "amorphous Sb₂₂As₂₀S₃₂Se₂₆", "nominal_atomic_percent": {"As": 20.0, "S": 32.0, "Sb": 22.0, "Se": 26.0}, "how_its_cells_were_made": "A learned potential (a NEP) cooled 6 melts of about 100 atoms (starting temperature 1200 K) at 0.7 K/ps, under 0.3 GPa, and another, PET-MAD, annealed them. VASP, in r²SCAN+rVV10 without spin, then relaxed each glass's atoms and volume at 0 K. The melts were cooled under a load, which was chosen to bring six trial glasses near their measured densities. So fast a quench leaves more disorder than a real glass has, and the composition may really crystallise or unmix.", "cells": 6, "density": {"method": "The volume that VASP's r²SCAN+rVV10 gave after the learned potential's quench.", "known_error": "It was about 4% under the measured density in 32 chalcogenide glasses and films.", "g_per_cm3": 4.29}, "thermal_conductivity": {"method": "Calculated by the harmonic theory of Allen and Feldman, in r²SCAN+rVV10 without spin, by our plane-wave PAW DFT code. That relaxed each cell's atoms again at its volume, to 0.003 eV/Å, and found its force constants by perturbation theory, at 300 eV and Γ. They were interpolated to 4×4×4 wavevectors, with the long-ranged forces of the Born charges. A mode's diffusivity sums its couplings to the others by the heat flux, and we gave that sum's delta function a Gaussian's standard deviation of 0.43 to 0.44 meV, which is four spacings of the lower half of the modes. The modes have Bose–Einstein statistics, and the structure is frozen at every temperature. Anharmonicity, the long free paths of sound waves, any electrons' heat and a film's interfaces are left out.", "known_error": "It usually reads low, and it failed its check on changes. For about 35 chalcogenide glasses and films at room temperature, it gave a median of about 0.75 of the measured value, and 0.6 to 1.15 for eight in ten. Most bulk selenides read about 0.7, as did Ge₂Sb₂Te₅, the best-measured film, while one laboratory's films and two Te-rich glasses mostly read high. It followed the changes among bulk Ge–Ga–Se glasses, but among like tellurides it did worse than assuming none. Other temperatures are unchecked, and many such glasses soften or crystallise below 600 K.", "numerical_tests": "In tests on about ten chalcogenide cells, another k-point moved the value at 300 K by up to 4%, and the recommended 500 eV by about 1% at most. Leaving out the Born charges' forces lowered it by 2 to 6%. VASP's force constants, with our own sum, gave 7% more in one cell. Twice the atoms moved GeSe₂'s by −1 ± 3%.", "cautions": ["Some of these results are doubtful; see the notes after them."], "at_300_k_w_per_m_k": 0.171, "its_standard_error_over_the_cells": 0.004, "by_cell_at_300_k_w_per_m_k": {"1": 0.173, "2": 0.187, "3": 0.164, "4": 0.155, "5": 0.176, "6": 0.168}, "thermal_diffusivity_at_300_k_mm2_per_s": 0.123, "by_temperature_w_per_m_k": {"100 K": 0.15, "150 K": 0.161, "200 K": 0.166, "250 K": 0.169, "300 K": 0.171, "400 K": 0.172, "500 K": 0.173, "600 K": 0.174}, "notes_on_the_results": {"cautions": ["In cell 3, some interpolated modes away from Γ are imaginary, and are left out."]}}, "minimum_thermal_conductivity": {"method": "Cahill and Pohl's formula, for comparison, with the speeds of sound from Voigt's averages of VASP's r²SCAN+rVV10 elastic constants. For those a learned potential proposed how the ions follow a strain.", "known_error": "It reads high. For about 35 chalcogenides, the value at 300 K was a median 1.3 times the measured one, and 1.1 to 2.1 for eight in ten. Such cells' Young's moduli average about 14% under the measured ones, so the speeds are probably a little low.", "longitudinal_and_transverse_speeds_km_per_s": [2.4, 1.28], "at_300_k_w_per_m_k": 0.29, "at_high_temperature_w_per_m_k": 0.3}, "thermodynamics": {"method": "Our harmonic sums over the same r²SCAN+rVV10 modes of our DFT code, at constant volume.", "known_error": "They weren't checked against measurements. They leave out anharmonicity, expansion, the glass transition and the configurational entropy.", "heat_capacity_j_per_g_k": {"100 K": 0.227, "150 K": 0.275, "200 K": 0.3, "250 K": 0.314, "300 K": 0.322, "400 K": 0.331, "500 K": 0.336, "600 K": 0.338}, "vibrational_entropy_at_300_k_j_per_k_and_mole_of_atoms": 39.4, "zero_point_energy_mev_per_atom": 29.3}, "vibrations": {"method": "Our sums over the same harmonic r²SCAN+rVV10 modes and Allen–Feldman diffusivities of our DFT code, with the cells pooled. A participation ratio is 1 where all atoms share a mode's energy equally.", "known_error": "They weren't checked against measurements. In four cells of various glasses, VASP's wavenumbers agreed within about 5 cm⁻¹ (root mean square). So small a cell describes the lowest band poorly, and overstates a localised mode's participation ratio.", "columns": ["per cent of the modes", "their mean diffusivity in mm²/s", "per cent of the conductivity at 300 K", "their mean participation ratio at Γ", "per cent of the infrared intensity at Γ, by the Born charges of every cell"], "by_wavenumber_per_cm": {"0 to 50": [15.0, 0.332, 42.9, 0.42, 2.6], "50 to 100": [23.8, 0.164, 33.4, 0.41, 7.7], "100 to 150": [16.5, 0.082, 11.3, 0.29, 11.2], "150 to 200": [11.0, 0.043, 3.9, 0.13, 18.3], "200 to 250": [11.2, 0.031, 2.7, 0.1, 15.1], "250 to 300": [9.5, 0.046, 3.3, 0.09, 23.8], "300 to 350": [8.9, 0.034, 2.2, 0.08, 16.6], "350 to 400": [4.0, 0.011, 0.3, 0.05, 4.5], "400 to 450": [0.1, 0.002, 0.0, 0.02, 0.2]}}, "dielectric_response": {"method": "Perturbation theory in r²SCAN+rVV10 by our DFT code, on one shifted k-point, with the ions' part from the harmonic modes at Γ. One soft mode can dominate that part in a cell, so these are medians over every cell.", "known_error": "These weren't checked against measurements, and defect levels in a quenched cell's gap can inflate them. In 99 chalcogenide cells the electronic constant was a median 6% above that of a method in VASP, and the static one 9%. In cells 3 and 6, the program warned that the k-points may be too few for this response.", "electronic_dielectric_constant": 9.01, "static_dielectric_constant": 23.0, "mean_born_charges_e": {"As": 1.74, "S": -1.89, "Sb": 3.11, "Se": -1.66}}, "run_times": ["r²SCAN+rVV10 relaxation, perturbation theory with a field and Allen–Feldman sums in our DFT code, 6 runs (100 atoms): 750 to 981 s each on 16 vCPUs (AMD EPYC)."]}